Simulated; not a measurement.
{"layers_of": "Me-amd", "formula": "C4H9N2", "series": "Only the coverage changes.", "abbreviations": {"Me-amd": "N,N'-dimethylacetamidinate, C4H9N2"}, "face": "RuAl(100)", "about": "Part of a network of reactions for the thermal atomic layer deposition of RuAl on itself. The slab was cut from the crystal at rev-vdW-DF2's lattice (a = 2.993 Å), and is 8.8 Å thick, with its lowest 57% of atoms held and Al outermost. In rev-vdW-DF2 it had the lowest surface energy of 8 endings of 5 low-index faces that aren't polar, each in its smallest cell, at chemical potentials midway between those of the film's equilibria with its two neighbouring solids. In rev-vdW-DF2's tests of this slab with Cl, CO and an adatom, a finer k-mesh than the energies' moved an energy of adsorption by up to 0.02 eV (0.9%), a wider cell (where the site was the same) by 0.02 eV (0.9%), and more held layers by 0.02 eV (1.2%), where the percentages are of those energies' mean size.", "method": "Plane-wave PAW DFT in our DFT code. rev-vdW-DF2 made the structures and vibrations, from starts that learned potentials proposed, and r²SCAN+rVV10, optB88-vdW and RPBE are single points on those structures. optB88-vdW is close kin to rev-vdW-DF2, so their agreement shows little. RPBE has no dispersion, so it binds large fragments too weakly, to the slab and to each other. A star marks what is adsorbed. Energies are electronic, with no zero-point energy unless they say so. PET-MAD ran with D3 dispersion. The slab is Al48Ru36, with its lowest 48 atoms held, in a cell of 1.07 nm² by 27.5 Å, with a dipole correction. Its k-mesh is 2×2 shifted for structures and 3×3 for energies, which are extrapolated from a Gaussian smearing of 0.2 eV. Each energy had a search for lower electronic states. rev-vdW-DF2's also tested for a magnet, and the other methods have spin only where it found one. Each layer is the lowest that was found with every copy whole and touching the slab, and with no atom of the slab over about 1.8 Å from its site. It has to repeat with the cell, so an order that doesn't fit is missed. Copies may not come within bonding distance, of about 1.25 single bonds, except by metal, Si or B atoms, or as bare P. Nothing here tests a layer against breaking up, or against a compound of the film. The cell holds only a few copies, and some counts can't pack evenly in it. So where the binding jumps, and by how much, depends on the cell as well as on the ligand. ", "known_errors": ["Against 9 binding energies of H, O and small molecules on Ru, Rh and Ir, derived from measurements, the mean absolute error was 0.33 eV (29% of the mean size) in rev-vdW-DF2, 0.49 (43%) in r²SCAN+rVV10, 0.33 (29%) in optB88-vdW and 0.29 (25%) in RPBE. In rev-vdW-DF2, all of them were too strong. RPBE's error is mostly that of NH₃ and two alkanes, which it binds too weakly or not at all. In rev-vdW-DF2, 7 differences between them of over 0.2 eV (0.61 on average) were 25% off, and 100% had the right sign. So rev-vdW-DF2 missed our pass mark (0.2 eV and 25%, with differences under 50% off and 85% right in sign). Trends between faces are barely tested. No measured case had a halogen, a precursor or a large ligand, or was on Mo or a compound.", "Against the 7 densest layers seen in vacuum on Ru and Rh, the mean absolute error was 0.10 of a layer (17% of the mean size) in rev-vdW-DF2, 0.14 (23%) in r²SCAN+rVV10, 0.10 (17%) in optB88-vdW and 0.08 (14%) in RPBE. Ours end where one more molecule binds by under 30 kT, partly at assumed temperatures, and Cl's and Br's were 56% and 31% too dense in rev-vdW-DF2, though slow sticking may limit the measured ones. Against 2 measured falls of binding with coverage on Ru, the mean absolute error was 0.18 eV (41% of the mean size) in rev-vdW-DF2, 0.15 (34%) in r²SCAN+rVV10, 0.18 (40%) in optB88-vdW and 0.07 (16%) in RPBE. So rev-vdW-DF2 met our pass mark (20% in the layers, and 0.2 eV and 50% in the falls). No measured case was of a large ligand, or on Mo or a compound.", "For 42 random fragments and faces, a search twice as long from another seed differed by 0.010 eV a copy on average over 216 counts (4% of their mean change with coverage), and 0.24 at worst, where no atom of the slab had moved by over 0.8 Å. Where one had, it was 0.037 eV a copy on average over 69 counts (11% of their mean change with coverage), and 0.23 at worst.", "In 54 random cases with no spin in the narrower cells, VASP's r²SCAN+rVV10 gave the changes in a copy's mean energy with coverage within 0.011 eV of this program's on average (2.4% of their mean size), and 0.05 eV at worst."], "search": "At each count the learned potential PET-MAD began 48 to 96 relaxations, of ordered and random arrangements and of changes to the lowest. Another learned potential also ranked the lowest, with short anneals. DFT relaxed up to 4 of each count, and a lower one may exist.", "reaction": "4 CH4(g) + 2 NH3(g) → Me-amd* + 6.5 H2(g)", "how_to_read": "A further copy's energy is the mean for those added since the row before. Structures have z from the clean slab's highest atom, and leave out H. Distances between copies leave out H.", "clean_face_in_rev-vdW-DF2": {"sides_Å": [[10.79, 0.0], [-4.15, 9.96]], "repeats_of_its_smallest_cell": 12, "work_function_eV": 3.36, "highest_atoms_Å": "Ru 2.91 7.06 -1.26; Ru 5.40 5.40 -1.26; Ru 7.89 3.74 -1.26; Ru -1.25 6.23 -1.26; Ru 1.25 4.57 -1.26; Ru 3.74 2.91 -1.26; Ru 6.23 1.25 -1.26; Ru 4.57 9.55 -1.26; Ru -0.42 2.08 -1.26; Ru 2.08 0.42 -1.26; Ru 0.42 8.72 -1.26; Ru 7.06 7.89 -1.26; Al 2.49 9.13 0.00; Al 4.98 7.47 0.00; Al 7.47 5.81 0.00; Al -1.66 8.30 0.00; Al 0.83 6.64 0.00; Al 3.32 4.98 0.00; Al 5.81 3.32 0.00; Al 8.30 1.66 0.00; Al -0.83 4.15 0.00; Al 1.66 2.49 0.00; Al 4.15 0.83 0.00; Al 0.00 0.00 0.00"}, "layers": [{"copies": 1, "per_nm²": 0.9, "each_further_copy_eV": {"rev-vdW-DF2": 2.09, "r²SCAN+rVV10": 2.67, "optB88-vdW": 1.89, "RPBE": 3.8, "range": "1.91 eV, 73% of their mean size (0.78 eV without RPBE)", "signs": "agree"}, "in_rev-vdW-DF2": {"copies_by_their_bonds": {"N to 1 Al (×2)": 1}, "bonds_to_the_slab_Å": {"N–Al": "1.97"}, "mean_bader_charge_e": -1.0, "work_function_eV": 2.66, "largest_move_of_a_slab_atom_Å": 0.19, "structure_Å": "C 9.88 7.81 2.95; N 8.85 8.46 2.13; C 7.83 9.04 2.78; C 7.72 8.87 4.28; N 6.90 9.76 2.13; C 5.90 10.46 2.95"}}, {"copies": 2, "per_nm²": 1.9, "each_further_copy_eV": {"rev-vdW-DF2": 2.03, "r²SCAN+rVV10": 2.6, "optB88-vdW": 1.78, "RPBE": 4.05, "range": "2.27 eV, 87% of their mean size (0.82 eV without RPBE)", "signs": "agree"}, "mean_of_all_copies_eV": {"rev-vdW-DF2": 2.06, "r²SCAN+rVV10": 2.64, "optB88-vdW": 1.84, "RPBE": 3.93}, "in_rev-vdW-DF2": {"copies_by_their_bonds": {"N to 1 Al (×2)": 2}, "bonds_to_the_slab_Å": {"N–Al": "1.97"}, "to_the_nearest_other_copy_Å": "3.28", "mean_bader_charge_e": -1.01, "work_function_eV": 2.26, "largest_move_of_a_slab_atom_Å": 0.19, "structure_Å": "C -2.22 7.62 2.94; N -1.54 8.62 2.13; C -1.02 9.69 2.76; C -1.32 9.88 4.23; N -0.27 10.60 2.12; C 0.38 11.63 2.93; C 2.10 8.30 2.93; N 2.76 9.32 2.12; C 3.52 10.23 2.76; C 3.83 10.02 4.23; N 4.03 11.30 2.13; C 4.70 12.31 2.94"}}, {"copies": 3, "per_nm²": 2.8, "each_further_copy_eV": {"rev-vdW-DF2": 2.21, "r²SCAN+rVV10": 2.8, "optB88-vdW": 1.91, "RPBE": 4.55, "range": "2.64 eV, 92% of their mean size (0.89 eV without RPBE)", "signs": "agree"}, "mean_of_all_copies_eV": {"rev-vdW-DF2": 2.11, "r²SCAN+rVV10": 2.69, "optB88-vdW": 1.86, "RPBE": 4.13}, "in_rev-vdW-DF2": {"copies_by_their_bonds": {"N to 1 Al (×2)": 3}, "bonds_to_the_slab_Å": {"N–Al": "1.97 to 1.99"}, "to_the_nearest_other_copy_Å": "3.31 to 3.32", "mean_bader_charge_e": -1.02, "work_function_eV": 2.0, "largest_move_of_a_slab_atom_Å": 0.2, "structure_Å": "C -4.87 10.49 2.94; N -3.89 9.77 2.13; C -2.96 9.05 2.78; C -3.08 8.87 4.28; N -1.94 8.46 2.13; C -0.90 7.83 2.94; C 3.93 7.51 2.88; N 5.06 7.00 2.11; C 5.90 6.16 2.72; C 5.57 5.65 4.11; N 7.01 5.70 2.11; C 7.90 4.84 2.88; C 1.18 3.39 2.89; N 2.09 2.56 2.11; C 3.17 2.06 2.73; C 3.44 2.47 4.17; N 4.05 1.26 2.11; C 5.15 0.71 2.89"}}, {"copies": 4, "per_nm²": 3.7, "each_further_copy_eV": {"rev-vdW-DF2": 3.25, "r²SCAN+rVV10": 3.66, "optB88-vdW": 3.01, "RPBE": 6.62, "range": "3.61 eV, 87% of their mean size (0.65 eV without RPBE)", "signs": "agree"}, "mean_of_all_copies_eV": {"rev-vdW-DF2": 2.4, "r²SCAN+rVV10": 2.93, "optB88-vdW": 2.15, "RPBE": 4.76}, "in_rev-vdW-DF2": {"copies_by_their_bonds": {"N to 1 Al (×2)": 4}, "bonds_to_the_slab_Å": {"N–Al": "1.97 to 2.00"}, "to_the_nearest_other_copy_Å": "2.92 to 2.93", "mean_bader_charge_e": -1.01, "work_function_eV": 1.81, "largest_move_of_a_slab_atom_Å": 0.2, "structure_Å": "C -2.53 8.96 2.75; N -1.50 8.20 2.06; C -0.56 7.55 2.75; C -0.62 7.50 4.27; N 0.47 6.93 2.14; C 1.53 6.44 3.01; C 4.92 3.98 2.73; N 5.97 3.22 2.06; C 6.91 2.58 2.76; C 6.88 2.56 4.28; N 7.93 1.93 2.14; C 8.98 1.43 3.01; C 8.43 5.24 2.72; N 7.32 5.91 2.06; C 6.37 6.53 2.75; C 6.35 6.47 4.27; N 5.39 7.23 2.14; C 4.53 8.02 3.01; C 5.09 0.29 2.75; N 3.99 0.95 2.06; C 3.03 1.57 2.75; C 3.02 1.52 4.27; N 2.05 2.26 2.13; C 1.19 3.05 3.00"}}, {"copies": 5, "per_nm²": 4.7, "each_further_copy_eV": {"rev-vdW-DF2": 7.35, "r²SCAN+rVV10": 7.8, "optB88-vdW": 7.12, "RPBE": 10.89, "range": "3.77 eV, 45% of their mean size (0.68 eV without RPBE)", "signs": "agree"}, "mean_of_all_copies_eV": {"rev-vdW-DF2": 3.39, "r²SCAN+rVV10": 3.91, "optB88-vdW": 3.14, "RPBE": 5.98}, "in_rev-vdW-DF2": {"copies_by_their_bonds": {"N to 1 Al (×2)": 4, "N to 1 Al": 1}, "bonds_to_the_slab_Å": {"N–Al": "1.91 to 2.14"}, "to_the_nearest_other_copy_Å": "2.69 to 2.90", "mean_bader_charge_e": -0.97, "work_function_eV": 2.19, "largest_move_of_a_slab_atom_Å": 0.38, "structure_Å": "C -4.92 10.57 2.96; N -3.98 9.85 2.14; C -3.06 9.15 2.83; C -3.14 9.19 4.35; N -2.10 8.46 2.22; C -1.27 7.64 3.08; C 4.35 4.22 2.54; N 5.57 3.45 2.39; C 6.22 3.12 3.56; C 5.50 3.13 4.91; N 7.47 2.74 3.56; C 8.12 2.47 4.81; C 2.63 10.28 2.60; N 2.20 9.04 2.01; C 1.85 8.01 2.77; C 1.82 8.15 4.28; N 1.54 6.84 2.19; C 1.57 5.72 3.10; C 0.21 3.28 2.31; N 1.41 2.62 1.88; C 2.26 2.05 2.74; C 2.11 2.40 4.22; N 3.26 1.30 2.29; C 3.98 0.57 3.31; C 8.62 4.97 2.40; N 7.51 5.75 1.92; C 6.59 6.29 2.68; C 6.57 6.06 4.18; N 5.62 7.04 2.13; C 4.67 7.58 3.07"}}, {"copies": 6, "per_nm²": 5.6, "each_further_copy_eV": {"rev-vdW-DF2": 10.96, "r²SCAN+rVV10": 11.85, "optB88-vdW": 10.85, "RPBE": 13.21, "range": "2.36 eV, 20% of their mean size (1.00 eV without RPBE)", "signs": "agree"}, "mean_of_all_copies_eV": {"rev-vdW-DF2": 4.65, "r²SCAN+rVV10": 5.23, "optB88-vdW": 4.43, "RPBE": 7.19}, "in_rev-vdW-DF2": {"copies_by_their_bonds": {"N to 1 Al": 3, "H to 1 Al; N to 1 Al": 2, "C to 1 Al; H to 1 Al; N to 1 Al": 1}, "bonds_to_the_slab_Å": {"C–Al": "2.49", "H–Al": "1.94 to 2.02", "N–Al": "1.91 to 1.97"}, "to_the_nearest_other_copy_Å": "2.70 to 2.84", "mean_bader_charge_e": -0.85, "work_function_eV": 4.39, "largest_move_of_a_slab_atom_Å": 0.37, "structure_Å": "C 1.27 1.26 2.31; N 0.12 0.40 2.22; C -0.49 0.15 3.45; C -1.71 -0.71 3.44; N -0.04 0.63 4.56; C -0.74 0.26 5.78; C 7.43 4.60 2.19; N 6.21 3.87 2.22; C 5.69 3.85 3.53; C 4.61 2.85 3.86; N 6.19 4.66 4.40; C 5.82 4.62 5.80; C 2.43 7.84 1.99; N 1.20 7.15 2.14; C 0.78 7.27 3.48; C -0.27 6.31 3.94; N 1.37 8.15 4.20; C 1.22 8.32 5.61; C -0.21 9.71 2.27; N -1.34 8.83 2.15; C -1.96 8.61 3.39; C -3.10 7.65 3.38; N -1.52 9.20 4.45; C -2.04 8.91 5.76; C 4.87 6.31 2.20; N 3.72 5.47 2.06; C 3.03 5.24 3.24; C 1.99 4.19 3.08; N 3.33 5.86 4.33; C 2.70 5.46 5.58; C 6.75 1.09 2.67; N 8.00 1.67 2.22; C 8.62 2.34 3.25; C 9.86 3.10 2.96; N 8.14 2.33 4.46; C 8.82 3.14 5.46"}}], "denser_layers": "The search stopped once further copies bound over 3.5 eV more weakly than a lone one on PET-MAD. Beyond 4 in the cell further copies bind over 3.5 eV more weakly than a lone one in rev-vdW-DF2, so those rows are forced packings. A real layer may saturate well before that.", "whether_the_methods_agree_on_further_copies": {"margin_eV": 0.05, "on_each_member's_sign": {"agree": 6, "disagree": 0}, "on_each_pair's_order": {"agree": 13, "disagree": 1, "too_close_to_tell": 1}}, "run_times": ["a search for a fragment's layers with the learned potential PET-MAD (174 atoms): 3,833 s on 16 vCPUs (AMD EPYC).", "anneals by molecular dynamics, and relaxations with a learned potential, and not DFT, 6 runs (99 to 174 atoms): 41 to 118 s each on one shared H100.", "relaxations with a learned potential, and not DFT, 6 runs (99 to 174 atoms): 2 to 3 s each on one shared H100.", "rev-vdW-DF2 relaxation of a slab in our DFT code, 24 runs (84 to 174 atoms): 27 to 303 s each on 16 vCPUs (AMD EPYC, Intel Xeon).", "rev-vdW-DF2 single point on a slab in our DFT code, with a search for lower electronic states, 8 runs (84 to 174 atoms): 16 to 450 s each on 16 vCPUs (AMD EPYC).", "r²SCAN+rVV10 single point on a slab in our DFT code, with a search for lower electronic states, 7 runs (84 to 174 atoms): 105 to 222 s each on 16 vCPUs (AMD EPYC).", "optB88-vdW single point on a slab in our DFT code, with a search for lower electronic states, 7 runs (84 to 174 atoms): 30 to 82 s each on 16 vCPUs (AMD EPYC).", "RPBE single point on a slab in our DFT code, with a search for lower electronic states, 7 runs (84 to 174 atoms): 25 to 58 s each on 16 vCPUs (AMD EPYC)."]}